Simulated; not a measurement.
{"series": "Responses to fields and strains: Wurtzites with 2 As on anion sites, in a cell of 48 formula units, stress-free", "what_changes": "the host", "about": "These values are gathered from the members' own records, and the series may have further members that aren't given here. A pair of members is compared in the methods that have both. The methods disagree on it if two put it in opposite orders, each by more than any stated margin, and it's otherwise too close to tell if one is within that margin. Signs are counted likewise. A percentage is null where the mean size is within the margin. Agreement between methods doesn't show that they're right.", "quantities": [{"quantity": "the wurtzite phase's static permittivity along c", "methods_and_checks": [{"for": ["AlN", "Al0.75Sc0.25N", "Al0.67Sc0.33N"], "about": "DFT, for one domain at 0 K, from structures that the learned potential PET-MAD proposed. Each functional has its own relaxations. Against measurements, the static permittivity of stress-free cells in r²SCAN+rVV10 had errors of −35 to +15% (9 values) in AlN and its alloys."}, {"for": ["GaN"], "about": "DFT, for one domain at 0 K, from structures that the learned potential PET-MAD proposed. Each functional has its own relaxations. Against measurements, the static permittivity of stress-free cells in r²SCAN+rVV10 had errors of +0 to +1% (2 values) in GaN."}], "members": [{"member": "AlN", "r²SCAN+rVV10": 9.93, "r²SCAN": 9.95, "PBEsol": 10.71, "LDA": 10.43, "HSE06": 9.92}, {"member": "GaN", "r²SCAN+rVV10": 11.36, "r²SCAN": 11.43, "PBEsol": 12.2, "LDA": 11.67, "HSE06": 11.04}, {"member": "Al0.75Sc0.25N", "r²SCAN+rVV10": 12.64, "r²SCAN": 12.69, "PBEsol": 13.75, "LDA": 13.48, "HSE06": 12.5}, {"member": "Al0.67Sc0.33N", "r²SCAN+rVV10": 12.85, "r²SCAN": 12.86, "PBEsol": 13.77, "LDA": 13.57, "HSE06": 12.61}], "agreement": {"margin": 0.05, "all methods": {"on_each_member's_sign": {"agree": 4, "disagree": 0}, "on_each_pair's_order": {"agree": 5, "disagree": 0, "too_close_to_tell": 1}}, "r²SCAN against r²SCAN+rVV10": {"on_each_member's_sign": {"agree": 4, "disagree": 0}, "on_each_pair's_order": {"agree": 6, "disagree": 0}, "mean_difference": 0.0375, "mean_absolute_difference_as_percent_of_the_mean_size": 0.3, "mean_absolute_difference_in_changes_between_members_as_percent_of_their_mean_size": 2.1}, "PBEsol against r²SCAN+rVV10": {"on_each_member's_sign": {"agree": 4, "disagree": 0}, "on_each_pair's_order": {"agree": 5, "disagree": 0, "too_close_to_tell": 1}, "mean_difference": 0.913, "mean_absolute_difference_as_percent_of_the_mean_size": 7.8, "mean_absolute_difference_in_changes_between_members_as_percent_of_their_mean_size": 10.7}, "LDA against r²SCAN+rVV10": {"on_each_member's_sign": {"agree": 4, "disagree": 0}, "on_each_pair's_order": {"agree": 6, "disagree": 0}, "mean_difference": 0.593, "mean_absolute_difference_as_percent_of_the_mean_size": 5.1, "mean_absolute_difference_in_changes_between_members_as_percent_of_their_mean_size": 18.0}, "HSE06 against r²SCAN+rVV10": {"on_each_member's_sign": {"agree": 4, "disagree": 0}, "on_each_pair's_order": {"agree": 6, "disagree": 0}, "mean_difference": -0.178, "mean_absolute_difference_as_percent_of_the_mean_size": 1.5, "mean_absolute_difference_in_changes_between_members_as_percent_of_their_mean_size": 10.3}}}, {"quantity": "the wurtzite phase's e33, in C/m²", "methods_and_checks": [{"for": ["AlN", "Al0.75Sc0.25N", "Al0.67Sc0.33N"], "about": "DFT, for one domain at 0 K, from structures that the learned potential PET-MAD proposed. Each functional has its own relaxations. Against measurements, the constants e of stress-free cells in r²SCAN+rVV10 had errors of −13 to +24% (14 values) in AlN and its alloys."}, {"for": ["GaN"], "about": "DFT, for one domain at 0 K, from structures that the learned potential PET-MAD proposed. Each functional has its own relaxations. This quantity wasn't checked against measurements in GaN."}], "members": [{"member": "AlN", "r²SCAN+rVV10": 1.42, "r²SCAN": 1.38, "PBEsol": 1.49, "LDA": 1.55, "HSE06": 1.44}, {"member": "GaN", "r²SCAN+rVV10": 0.79, "r²SCAN": 0.73, "PBEsol": 0.76, "LDA": 0.82, "HSE06": 0.76}, {"member": "Al0.75Sc0.25N", "r²SCAN+rVV10": 1.98, "r²SCAN": 1.91, "PBEsol": 2.1, "LDA": 2.2, "HSE06": 1.99}, {"member": "Al0.67Sc0.33N", "r²SCAN+rVV10": 2.02, "r²SCAN": 1.95, "PBEsol": 2.1, "LDA": 2.22, "HSE06": 2.01}], "agreement": {"margin": 0.015, "all methods": {"on_each_member's_sign": {"agree": 4, "disagree": 0}, "on_each_pair's_order": {"agree": 5, "disagree": 0, "too_close_to_tell": 1}}, "r²SCAN against r²SCAN+rVV10": {"on_each_member's_sign": {"agree": 4, "disagree": 0}, "on_each_pair's_order": {"agree": 6, "disagree": 0}, "mean_difference": -0.06, "mean_absolute_difference_as_percent_of_the_mean_size": 3.9, "mean_absolute_difference_in_changes_between_members_as_percent_of_their_mean_size": 2.4}, "PBEsol against r²SCAN+rVV10": {"on_each_member's_sign": {"agree": 4, "disagree": 0}, "on_each_pair's_order": {"agree": 5, "disagree": 0, "too_close_to_tell": 1}, "mean_difference": 0.06, "mean_absolute_difference_as_percent_of_the_mean_size": 4.8, "mean_absolute_difference_in_changes_between_members_as_percent_of_their_mean_size": 10.8}, "LDA against r²SCAN+rVV10": {"on_each_member's_sign": {"agree": 4, "disagree": 0}, "on_each_pair's_order": {"agree": 6, "disagree": 0}, "mean_difference": 0.145, "mean_absolute_difference_as_percent_of_the_mean_size": 9.3, "mean_absolute_difference_in_changes_between_members_as_percent_of_their_mean_size": 15.1}, "HSE06 against r²SCAN+rVV10": {"on_each_member's_sign": {"agree": 4, "disagree": 0}, "on_each_pair's_order": {"agree": 6, "disagree": 0}, "mean_difference": -0.0025, "mean_absolute_difference_as_percent_of_the_mean_size": 1.1, "mean_absolute_difference_in_changes_between_members_as_percent_of_their_mean_size": 4.0}}}, {"quantity": "the wurtzite phase's d33 with its plane clamped, in pm/V", "methods_and_checks": [{"for": ["AlN", "Al0.75Sc0.25N", "Al0.67Sc0.33N"], "about": "DFT, for one domain at 0 K, from structures that the learned potential PET-MAD proposed. Each functional has its own relaxations. Against measurements, the constants d of stress-free cells in r²SCAN+rVV10 had errors of −22 to +28% (9 values) in AlN and its alloys."}, {"for": ["GaN"], "about": "DFT, for one domain at 0 K, from structures that the learned potential PET-MAD proposed. Each functional has its own relaxations. This quantity wasn't checked against measurements in GaN."}], "members": [{"member": "AlN", "r²SCAN+rVV10": 3.78, "r²SCAN": 3.68, "PBEsol": 4.27, "LDA": 4.25, "HSE06": 3.85}, {"member": "GaN", "r²SCAN+rVV10": 2.06, "r²SCAN": 1.92, "PBEsol": 2.1, "LDA": 2.12, "HSE06": 2.0}, {"member": "Al0.75Sc0.25N", "r²SCAN+rVV10": 7.42, "r²SCAN": 7.18, "PBEsol": 8.65, "LDA": 8.73, "HSE06": 7.51}, {"member": "Al0.67Sc0.33N", "r²SCAN+rVV10": 8.45, "r²SCAN": 8.08, "PBEsol": 9.59, "LDA": 9.85, "HSE06": 8.4}], "agreement": {"margin": 0.05, "all methods": {"on_each_member's_sign": {"agree": 4, "disagree": 0}, "on_each_pair's_order": {"agree": 6, "disagree": 0}}, "r²SCAN against r²SCAN+rVV10": {"on_each_member's_sign": {"agree": 4, "disagree": 0}, "on_each_pair's_order": {"agree": 6, "disagree": 0}, "mean_difference": -0.212, "mean_absolute_difference_as_percent_of_the_mean_size": 3.9, "mean_absolute_difference_in_changes_between_members_as_percent_of_their_mean_size": 4.0}, "PBEsol against r²SCAN+rVV10": {"on_each_member's_sign": {"agree": 4, "disagree": 0}, "on_each_pair's_order": {"agree": 6, "disagree": 0}, "mean_difference": 0.725, "mean_absolute_difference_as_percent_of_the_mean_size": 13.4, "mean_absolute_difference_in_changes_between_members_as_percent_of_their_mean_size": 18.5}, "LDA against r²SCAN+rVV10": {"on_each_member's_sign": {"agree": 4, "disagree": 0}, "on_each_pair's_order": {"agree": 6, "disagree": 0}, "mean_difference": 0.81, "mean_absolute_difference_as_percent_of_the_mean_size": 14.9, "mean_absolute_difference_in_changes_between_members_as_percent_of_their_mean_size": 21.3}, "HSE06 against r²SCAN+rVV10": {"on_each_member's_sign": {"agree": 4, "disagree": 0}, "on_each_pair's_order": {"agree": 6, "disagree": 0}, "mean_difference": 0.0125, "mean_absolute_difference_as_percent_of_the_mean_size": 1.2, "mean_absolute_difference_in_changes_between_members_as_percent_of_their_mean_size": 2.5}}}, {"quantity": "the wurtzite phase's thickness coupling kt², in %", "methods_and_checks": [{"for": ["AlN", "Al0.75Sc0.25N", "Al0.67Sc0.33N"], "about": "DFT, for one domain at 0 K, from structures that the learned potential PET-MAD proposed. Each functional has its own relaxations. Against measurements, the coupling of stress-free cells in r²SCAN+rVV10 had errors of −4 to +94% (7 values) in AlN and its alloys."}, {"for": ["GaN"], "about": "DFT, for one domain at 0 K, from structures that the learned potential PET-MAD proposed. Each functional has its own relaxations. This quantity wasn't checked against measurements in GaN."}], "members": [{"member": "AlN", "r²SCAN+rVV10": 5.8, "r²SCAN": 5.5, "PBEsol": 6.3, "LDA": 6.7, "HSE06": 5.9}, {"member": "GaN", "r²SCAN+rVV10": 1.6, "r²SCAN": 1.4, "PBEsol": 1.5, "LDA": 1.7, "HSE06": 1.5}, {"member": "Al0.75Sc0.25N", "r²SCAN+rVV10": 11.6, "r²SCAN": 10.9, "PBEsol": 13.0, "LDA": 13.8, "HSE06": 11.9}, {"member": "Al0.67Sc0.33N", "r²SCAN+rVV10": 13.1, "r²SCAN": 12.1, "PBEsol": 14.2, "LDA": 15.4, "HSE06": 13.1}], "agreement": {"margin": 0.15, "all methods": {"on_each_member's_sign": {"agree": 4, "disagree": 0}, "on_each_pair's_order": {"agree": 6, "disagree": 0}}, "r²SCAN against r²SCAN+rVV10": {"on_each_member's_sign": {"agree": 4, "disagree": 0}, "on_each_pair's_order": {"agree": 6, "disagree": 0}, "mean_difference": -0.55, "mean_absolute_difference_as_percent_of_the_mean_size": 6.9, "mean_absolute_difference_in_changes_between_members_as_percent_of_their_mean_size": 6.9}, "PBEsol against r²SCAN+rVV10": {"on_each_member's_sign": {"agree": 4, "disagree": 0}, "on_each_pair's_order": {"agree": 6, "disagree": 0}, "mean_difference": 0.725, "mean_absolute_difference_as_percent_of_the_mean_size": 9.7, "mean_absolute_difference_in_changes_between_members_as_percent_of_their_mean_size": 12.7}, "LDA against r²SCAN+rVV10": {"on_each_member's_sign": {"agree": 4, "disagree": 0}, "on_each_pair's_order": {"agree": 6, "disagree": 0}, "mean_difference": 1.38, "mean_absolute_difference_as_percent_of_the_mean_size": 17.1, "mean_absolute_difference_in_changes_between_members_as_percent_of_their_mean_size": 19.6}, "HSE06 against r²SCAN+rVV10": {"on_each_member's_sign": {"agree": 4, "disagree": 0}, "on_each_pair's_order": {"agree": 6, "disagree": 0}, "mean_difference": 0.075, "mean_absolute_difference_as_percent_of_the_mean_size": 1.6, "mean_absolute_difference_in_changes_between_members_as_percent_of_their_mean_size": 3.2}}}, {"quantity": "the wurtzite phase's C33, in GPa", "methods_and_checks": [{"for": ["AlN", "Al0.75Sc0.25N", "Al0.67Sc0.33N"], "about": "DFT, for one domain at 0 K, from structures that the learned potential PET-MAD proposed. Each functional has its own relaxations. Against measurements, the stiffness of stress-free cells in r²SCAN+rVV10 had errors of −16 to +14% (19 values) in AlN and its alloys."}, {"for": ["GaN"], "about": "DFT, for one domain at 0 K, from structures that the learned potential PET-MAD proposed. Each functional has its own relaxations. Against measurements, the stiffness of stress-free cells in r²SCAN+rVV10 had errors of −2 to +5% (5 values) in GaN."}], "members": [{"member": "AlN", "r²SCAN+rVV10": 376.0, "r²SCAN": 375.0, "PBEsol": 348.0, "LDA": 364.0, "HSE06": 374.0}, {"member": "GaN", "r²SCAN+rVV10": 384.0, "r²SCAN": 379.0, "PBEsol": 363.0, "LDA": 389.0, "HSE06": 383.0}, {"member": "Al0.75Sc0.25N", "r²SCAN+rVV10": 266.0, "r²SCAN": 267.0, "PBEsol": 243.0, "LDA": 252.0, "HSE06": 264.0}, {"member": "Al0.67Sc0.33N", "r²SCAN+rVV10": 240.0, "r²SCAN": 241.0, "PBEsol": 219.0, "LDA": 226.0, "HSE06": 239.0}], "agreement": {"margin": 1.5, "all methods": {"on_each_member's_sign": {"agree": 4, "disagree": 0}, "on_each_pair's_order": {"agree": 6, "disagree": 0}}, "r²SCAN against r²SCAN+rVV10": {"on_each_member's_sign": {"agree": 4, "disagree": 0}, "on_each_pair's_order": {"agree": 6, "disagree": 0}, "mean_difference": -1.0, "mean_absolute_difference_as_percent_of_the_mean_size": 0.6, "mean_absolute_difference_in_changes_between_members_as_percent_of_their_mean_size": 3.7}, "PBEsol against r²SCAN+rVV10": {"on_each_member's_sign": {"agree": 4, "disagree": 0}, "on_each_pair's_order": {"agree": 6, "disagree": 0}, "mean_difference": -23.2, "mean_absolute_difference_as_percent_of_the_mean_size": 7.3, "mean_absolute_difference_in_changes_between_members_as_percent_of_their_mean_size": 4.2}, "LDA against r²SCAN+rVV10": {"on_each_member's_sign": {"agree": 4, "disagree": 0}, "on_each_pair's_order": {"agree": 6, "disagree": 0}, "mean_difference": -8.75, "mean_absolute_difference_as_percent_of_the_mean_size": 3.6, "mean_absolute_difference_in_changes_between_members_as_percent_of_their_mean_size": 10.9}, "HSE06 against r²SCAN+rVV10": {"on_each_member's_sign": {"agree": 4, "disagree": 0}, "on_each_pair's_order": {"agree": 6, "disagree": 0}, "mean_difference": -1.5, "mean_absolute_difference_as_percent_of_the_mean_size": 0.5, "mean_absolute_difference_in_changes_between_members_as_percent_of_their_mean_size": 0.7}}}]}